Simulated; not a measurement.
{"formula": "Ag2SnAsTe4", "space_group": "P2/m", "property": "relaxed structure and formation energy", "method": {"name": "r²SCAN+rVV10", "program": "dft"}, "notes": ["A learned potential took the relaxation's first steps, and DFT finished it. No distortion of lower symmetry was looked for, except any that an order of spins or orbitals brings, so the crystal may be unstable against one.", "The values with spin–orbit coupling rest on a further run, with no atom moved. All the others leave it out.", "The hull is built from a list of measured and predicted phases of these elements, in the same method. Most of those were relaxed by a learned potential and then loosely by DFT, which in a few left the potential's cell as it was.", "In our tests the cohesive energies of 22 transition metals missed by 0.4 eV per atom on average, and a compound carries its elements' errors in proportion.", "The states at the Fermi level are averaged over about 0.1 eV.", "A label such as Ag1 counts that element's sites, in the structure's order.", "Our list of phases has no other structure of this formula, so none was compared."], "structure": {"cell": {"a": 7.277, "b": 4.196, "c": 7.273, "beta": 109.43}, "sites": [["Ag", "1a", 0, 0, 0], ["Ag", "1e", 0.5, 0.5, 0], ["Sn", "1f", 0, 0.5, 0.5], ["As", "1g", 0.5, 0, 0.5], ["Te", "2m", 0.2597, 0, 0.7573], ["Te", "2n", 0.2579, 0.5, 0.2496]], "relaxed_in": "r²SCAN+rVV10", "before_relaxation": {"source": "a calculated one from the Alexandria database", "space_group": "P2/m", "cell": {"a": 7.341, "b": 4.255, "c": 7.354, "beta": 109.49}, "sites": [["Ag", "1a", 0, 0, 0], ["Ag", "1e", 0.5, 0.5, 0], ["Sn", "1f", 0, 0.5, 0.5], ["As", "1g", 0.5, 0, 0.5], ["Te", "2m", 0.2604, 0, 0.7566], ["Te", "2n", 0.2601, 0.5, 0.251]]}}, "values": {"formation_energy_eV_per_atom": -0.101, "energy_above_hull_meV_per_atom": 21, "cohesive_energy_eV_per_atom": 2.96, "band_gap_eV": 0.0, "states_at_fermi_level_per_eV_per_atom": 0.2, "unenhanced_sommerfeld_coefficient_mJ_per_K2_per_mol_of_atoms": 0.48, "density_g_per_cm3": 7.29, "volume_Å3_per_atom": 26.18, "magnetic_order": "none", "formation_energy_with_spin_orbit_eV_per_atom": -0.093, "band_gap_with_spin_orbit_eV": 0.0, "states_at_fermi_level_with_spin_orbit_per_eV_per_atom": 0.21, "dimensions_of_bonding": 3, "is_polar": false, "nearest_neighbours_Å": {"Ag–Te": 2.92, "As–Te": 2.95, "Sn–Te": 3.02}, "neighbours": {"Ag1": "6 Te (2 at 2.98 and 4 at 2.99 Å) [AgTe₆ octahedron]", "Ag2": "6 Te at 2.92 Å [AgTe₆ octahedron]", "Sn": "6 Te at 3.02 Å [SnTe₆ octahedron]", "As": "6 Te (4 at 2.95 and 2 at 2.96 Å)", "Te1": "3 Ag (2 at 2.92 and 1 at 2.98 Å), 1 As at 2.96 Å and 2 Sn at 3.02 Å", "Te2": "3 Ag (1 at 2.92 and 2 at 2.99 Å), 2 As at 2.95 Å and 1 Sn at 3.02 Å"}, "lowest_mixture_of_other_formulas": [{"formula": "AgSnTe2", "space_group": "R-3m", "share_of_atoms": 0.5, "formation_energy_eV_per_atom": -0.208, "structure_is_by_analogy": true}, {"formula": "As2Te3", "space_group": "C2/m", "share_of_atoms": 0.312, "formation_energy_eV_per_atom": -0.007, "structure_is_from": "the Materials Project"}, {"formula": "Ag2Te", "space_group": "P2_1/c", "share_of_atoms": 0.188, "formation_energy_eV_per_atom": -0.081, "structure_is_from": "the Materials Project"}], "energy_above_that_mixture_meV_per_atom": 21}, "notes_on_the_results": {"notes": ["The formation energy is relative to fcc Ag, grey Sn, grey As and trigonal Te.", "No lower state came from starting with parallel spins."], "on_the_method": {"known_error": "On compounds with a large volume per atom in our tests, it missed measured formation enthalpies by 0.06 eV per atom and volumes by 1.7% on average. Its competing phases and elements may have used any of our builds. Put on one zero, their energies agreed within 0.13 meV per atom in nine of ten, but about one magnetic run in fifty ended in another state."}}, "run_times": {"relaxation_and_ground_state": ["The learned potential PET-MAD, first guess at the structure, which DFT may not use (8 atoms): 18 s on 4 vCPUs (AMD EPYC).", "r²SCAN+rVV10 single point, 2 runs (8 atoms): 11 s (144 k-points, light settings) and 14 s (48 k-points, spin-polarised) on 4 vCPUs (AMD EPYC).", "r²SCAN+rVV10 single point, 3 runs (8 atoms): from 7 s (144 k-points, spin-polarised, light settings) to 9 s (420 k-points) on 16 vCPUs (AMD EPYC), summing to 24 s.", "r²SCAN+rVV10 relaxation (8 atoms, 200 k-points, 5 steps): 12 s on 16 vCPUs (AMD EPYC).", "r²SCAN+rVV10 single point with band energies (8 atoms, 240 k-points, bands at 299 k-points): 14 s on 16 vCPUs (AMD EPYC).", "r²SCAN+rVV10 single point with density of states (8 atoms, 96 k-points, 768-point k-mesh for the density of states): 10 s on 16 vCPUs (AMD EPYC).", "r²SCAN+rVV10+SOC single point with density of states (8 atoms, 96 k-points, 768-point k-mesh for the density of states): 37 s on 16 vCPUs (AMD EPYC).", "Together these used 29 vCPU-minutes."]}}